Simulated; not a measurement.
{"subject": "A step of wet etching: the Hf–O bond of Hf(OH)₃–OHf(OH)₃, attacked in water by H₃O⁺ (hydrolysis), with 3 further water molecules", "context": "The cluster is a free molecule that stands for one site of HfO₂, with no lattice to hold it. A metal starts with at most four neighbours here, fewer than it has in many solids, and so may react far more easily than its film. Its levels include its uptake of water, which is taken to be fast, so they aren't like for like with a nonmetal's. It can take up only the case's own few waters, which it shares with any second metal, so it may still have too few. The etchant is met in acid baths. Clusters and etchants are crossed systematically, so this needn't be a workable etch, and one step's rate isn't a film's etch rate.", "cluster_smiles": "[OH][Hf]([OH])([OH])[O:2][Hf:1]([OH])([OH])[OH]", "etchant_smiles": "[OH3+:3]", "numbered_atoms": "1 is the centre, 2 leaves it, and 3 or an atom like it attacks. Protons on N, O, S and halogens are free to move, so the names are of the starting forms.", "total_charge": 1, "method": {"search": "A learned potential (OrbMol-v2), with a correction for the solvent that we fitted to DFT, searched at random for the complexes, intermediates and saddles, with protons passing directly or by way of the other molecules. It kept only paths on which the named etchant breaks the named bond, though a water may bind the centre too, and which leave the cluster's other bonds whole. So an attack by another of the molecules, on another bond or on a capping group may be faster. It also left out structures with a further bridge to a metal, which can be much lower. Most of that search ran on a quicker network that we taught to copy the potential, which then refined the lowest. A second search tried more of the waters on each metal, and other ways of sharing them and their protons, at the minima and saddles of the likelier paths, and a third did so again at those that then seemed to decide the barrier. DFT converged those that seemed clearly lower, and ωB97M-V chose among them. B3LYP-D4 binds each of a metal's ligands about 10 kJ/mol more weakly than ωB97M-V. That, and its liking for H₃O⁺, were then allowed for in choosing those forms, the paths and the side wells. All structures are closed shells, so no path by way of radicals, or of the solid's own electrons and holes, was searched.", "structures_and_vibrations": "B3LYP-D4 in PySCF, in a C-PCM continuum of water with SMD's radii (but at least 2 Å for metals), then converged the lowest candidates, followed each saddle downhill to both its ends by relaxations in short steps, and gave the vibrations, by differences of its forces. Its basis is def2-SVP on H to F, and def2-TZVP on heavier atoms without the main groups' f functions, with diffuse functions on N, chalcogens and halogens. Every structure, vibration and energy here is from DFT or beyond. ", "energies": "Final energies are single points by PySCF, in the def2-TZVPD basis with density fitting, in SMD's continuum of water at 25 °C, with SMD18's radii for Br and I and at least 2 Å for each metal. Elements past Kr have def2's scalar-relativistic core potentials, and there is no other relativity, no spin–orbit coupling and no counterpoise correction. The second continuum is C-PCM, with 1.2 times the van der Waals radii (1.32 Å for H, and at least 2.4 Å for metals) and no surface tensions. The values in a vacuum are on the same structures. There most ions with two or more negative charges don't bind their last electrons, which only the basis holds in. CCSD(T) is a composite estimate of its basis limit in a vacuum, with ωB97M-V's solvation energy added: Hartree–Fock in quadruple zeta, MP2's correlation extrapolated from triple and quadruple zeta (both by PySCF), and Psi4's DLPNO-CCSD(T) less its local MP2 in triple zeta, with its normal cut-offs, but for a tight one on pairs and looser ones on triples. The bases are jun-cc-pV(n+d)Z for H, B to F and Al to Cl, cc-pwCVnZ for the d block, and aug-cc-pwCVnZ less its highest diffuse shell for the heavier p block, with core potentials from Cu on. The d block's outer cores and the heavier p block's d shells are correlated, and other cores are frozen. On 14 small reactions of ours, the local approximation was 0.014 eV (0.6% of their mean size) from canonical CCSD(T) on average, and at most 0.04 eV (3%), and bound every complex a little too weakly.", "charges_and_bond_orders": "Charges, Wiberg's bond orders (both in intrinsic atomic orbitals) and frontier levels are ωB97M-V's in SMD. Atoms are numbered by their lines in that point's own structure, and angles are in degrees.", "free_energies": "A free energy adds to each method's energy the zero-point and thermal terms of a rigid rotor and harmonic oscillator, with Grimme's free-rotor entropy for soft modes, at 1 mol/L. Each state is the lowest arrangement that was found for it, with no symmetry number or entropy of conformers, so values are for one bond. Changes of conformer and of hydrogen bonds, the moves of protons away from an intermediate's centre or within the reactants' and products' complexes, and a metal's uptake of water are all taken to be fast.", "barriers_and_rates": "The barrier is the largest rise in free energy along the path, from the separate reactants, their complex, or any intermediate that is reached before that rise's top. B3LYP-D4, with estimated thermal terms, judges which minima off the path are so reached. But where such a minimum seemed deep enough to raise the barrier, and its way in lay within about 30 kJ/mol of that top, ωB97M-V at 25 °C settles it for all methods. Every method's barrier is along the path that is lowest by ωB97M-V, which needn't be its own lowest. Rates are Eyring's, with no tunnelling or recrossing. The continuum is that of pure water at 25 °C at every temperature, which is a rough stand-in for a hot or concentrated bath, and its own entropy is counted in the energy. Bringing molecules together costs a gas's entropy here, so a barrier from the separate reactants probably grows too fast with temperature, by roughly 15 kJ/mol in 100 K, and these rates give no reliable activation energy."}, "known_errors": "These calculations missed their check against measurements, in every method. On 31 measured rates of molecules in water, ωB97M-V's barriers are 13 kJ/mol (17%) off on average, which is over a hundredfold in rate. It orders 49 of 53 clearly different pairs of molecules' rates rightly, but its differences are about as far off as the measured ones are large. Against 19 etch rates of Si, Ge and their compounds, each taken as one site's barrier, it's 27 kJ/mol (30%) off, and orders only 16 of 21 clear pairs rightly, so it doesn't predict selectivities. Its 22 activation energies are 30 kJ/mol (51%) too low on average. No molecule tested an oxidation, fluoride's attack on Si, or any bond of Si or Ge but Si–O, and nothing tested HfO₂, ZrO₂, a low-k film or any III–V compound but AlN. For metals, ωB97M-V's barriers are 15 kJ/mol (29%) too low on average for eight exchanges on dissolved Al and Ga. Against nine etch rates of metals' oxides they are 44 (54%) too low, and order only 8 of 14 clear pairs rightly. Water's own path also runs in such a bath, so a barrier above water's doesn't mean that this etchant slows the step. In our own tests, three new searches in place of the one, with an earlier and less thorough way of following them up, moved 102 barriers by 4 kJ/mol (6%) on average, 13 of them by over 10, and by at most 26. Converging and vibrating the structures again in a triple-zeta basis on every atom moved 21 smaller cases' barriers by 1.2 kJ/mol (1.4%) on average, and by at most 4. The forces leave out the grid's response. Adding it, on a finer grid, moved 34 structures' free energies by 0.3 kJ/mol on average (0.4% of a typical barrier), and by at most 3.", "separate_reactants": {"about": "The zero of every level is the cluster alone at 1 mol/L, and the etchant together with its waters at 1 mol/L, each in the continuum. Its metal has taken up no more water there, so the other levels include any that it then binds.", "cluster": {"centre": "Hf6", "centre's_charge": 1.86, "centre's_neighbours": [{"atoms": "Hf6–O5", "group": "O(Hf), which leaves", "length_ang": 1.968, "bond_order": 0.92, "charge": -0.86, "hydrogen_bonds_accepted": 0}, {"atoms": "Hf6–O7", "group": "OH", "length_ang": 1.984, "bond_order": 0.88, "charge": -0.87, "hydrogen_bonds_accepted": 0, "angle_from_the_leaving_atom": 113}, {"atoms": "Hf6–O8", "group": "OH", "length_ang": 2.009, "bond_order": 0.8, "charge": -0.87, "hydrogen_bonds_accepted": 1, "angle_from_the_leaving_atom": 103}, {"atoms": "Hf6–O9", "group": "OH", "length_ang": 1.998, "bond_order": 0.85, "charge": -0.88, "hydrogen_bonds_accepted": 0, "angle_from_the_leaving_atom": 109}], "highest_filled_eV": -10.87, "lowest_empty_eV": 0.514}, "etchant_with_its_waters": {"molecules": "H₃O⁺ + 3 H₂O", "highest_filled_eV": -12.24, "imaginary_modes_counted_as_real_per_cm": ["30i"]}}, "mechanism": "hydrolysis, in which the metal's uptake of water isn't counted as a step of its own", "lowest_path_found": [{"point": "the reactants' complex", "molecules": "Hf₂H₁₅O₁₁⁺", "free_energy_at_25_C_kJ_per_mol": {"ωB97M-V": -139.5, "PBE0-D3(BJ)": -105.8, "r²SCAN-D4": -124.1, "LC-ωPBE-D3(BJ)": -133.4, "ωB97M-V in C-PCM": -186.0}, "energy_without_thermal_terms_by_ωB97M-V_kJ_per_mol": -208.0, "centre": "Hf6", "centre's_charge": 1.74, "centre's_neighbours": [{"atoms": "Hf6–O5", "group": "OH(Hf), which leaves", "length_ang": 2.178, "bond_order": 0.46, "charge": -0.82, "hydrogen_bonds_accepted": 0}, {"atoms": "Hf6–O7", "group": "OH₂", "length_ang": 2.322, "bond_order": 0.31, "charge": -0.69, "hydrogen_bonds_accepted": 0, "angle_from_the_leaving_atom": 84}, {"atoms": "Hf6–O8", "group": "OH₂", "length_ang": 2.25, "bond_order": 0.36, "charge": -0.72, "hydrogen_bonds_accepted": 0, "angle_from_the_leaving_atom": 79}, {"atoms": "Hf6–O9", "group": "OH", "length_ang": 2.043, "bond_order": 0.73, "charge": -0.82, "hydrogen_bonds_accepted": 1, "angle_from_the_leaving_atom": 87}, {"atoms": "Hf6–O11", "group": "OH", "length_ang": 1.999, "bond_order": 0.87, "charge": -0.85, "hydrogen_bonds_accepted": 0, "angle_from_the_leaving_atom": 96}, {"atoms": "Hf6–O13", "group": "OH", "length_ang": 2.005, "bond_order": 0.86, "charge": -0.86, "hydrogen_bonds_accepted": 0, "angle_from_the_leaving_atom": 163}]}, {"point": "saddle 1", "what": "Between the two ends of its descents, Hf6–O5 breaks.", "unstable_mode_per_cm": "74i", "that_mode_mostly_changes": ["O5–Hf6"], "free_energy_at_25_C_kJ_per_mol": {"ωB97M-V": -69.9, "PBE0-D3(BJ)": -45.6, "r²SCAN-D4": -62.9, "LC-ωPBE-D3(BJ)": -65.8, "ωB97M-V in C-PCM": -104.2}, "energy_without_thermal_terms_by_ωB97M-V_kJ_per_mol": -146.8, "centre": "Hf6", "centre's_charge": 1.8, "centre's_neighbours": [{"atoms": "Hf6–O5", "group": "OH(Hf), which leaves", "length_ang": 3.114, "bond_order": 0.07, "charge": -0.81, "hydrogen_bonds_accepted": 1}, {"atoms": "Hf6–O7", "group": "OH₂", "length_ang": 2.266, "bond_order": 0.35, "charge": -0.72, "hydrogen_bonds_accepted": 0, "angle_from_the_leaving_atom": 54}, {"atoms": "Hf6–O8", "group": "OH", "length_ang": 2.046, "bond_order": 0.71, "charge": -0.84, "hydrogen_bonds_accepted": 1, "angle_from_the_leaving_atom": 82}, {"atoms": "Hf6–O9", "group": "OH", "length_ang": 1.984, "bond_order": 0.92, "charge": -0.84, "hydrogen_bonds_accepted": 0, "angle_from_the_leaving_atom": 170}, {"atoms": "Hf6–O11", "group": "OH", "length_ang": 1.998, "bond_order": 0.87, "charge": -0.86, "hydrogen_bonds_accepted": 0, "angle_from_the_leaving_atom": 75}, {"atoms": "Hf6–O13", "group": "OH", "length_ang": 2.09, "bond_order": 0.62, "charge": -0.86, "hydrogen_bonds_accepted": 1, "angle_from_the_leaving_atom": 83}]}, {"point": "the products' complex", "molecules": "HfH₉O₆⁺ + HfH₆O₅", "free_energy_at_25_C_kJ_per_mol": {"ωB97M-V": -89.8, "PBE0-D3(BJ)": -67.6, "r²SCAN-D4": -82.0, "LC-ωPBE-D3(BJ)": -86.9, "ωB97M-V in C-PCM": -127.4}, "energy_without_thermal_terms_by_ωB97M-V_kJ_per_mol": -160.5, "centre": "Hf6", "centre's_charge": 1.75, "centre's_neighbours": [{"atoms": "Hf6–O5", "group": "OH₂(Hf), which leaves", "length_ang": 3.999, "bond_order": 0, "charge": -0.72, "hydrogen_bonds_accepted": 0}, {"atoms": "Hf6–O7", "group": "OH", "length_ang": 2.038, "bond_order": 0.73, "charge": -0.82, "hydrogen_bonds_accepted": 1}, {"atoms": "Hf6–O8", "group": "OH₂", "length_ang": 2.239, "bond_order": 0.38, "charge": -0.71, "hydrogen_bonds_accepted": 0}, {"atoms": "Hf6–O9", "group": "OH", "length_ang": 1.984, "bond_order": 0.91, "charge": -0.84, "hydrogen_bonds_accepted": 0}, {"atoms": "Hf6–O10", "group": "OH₂", "length_ang": 2.305, "bond_order": 0.32, "charge": -0.69, "hydrogen_bonds_accepted": 0}, {"atoms": "Hf6–O11", "group": "OH₂", "length_ang": 2.243, "bond_order": 0.38, "charge": -0.72, "hydrogen_bonds_accepted": 0}, {"atoms": "Hf6–O13", "group": "OH", "length_ang": 1.994, "bond_order": 0.88, "charge": -0.85, "hydrogen_bonds_accepted": 0}]}], "barrier": {"at_25_C_kJ_per_mol": {"ωB97M-V": 69.6, "PBE0-D3(BJ)": 60.2, "r²SCAN-D4": 61.1, "LC-ωPBE-D3(BJ)": 67.6, "ωB97M-V in C-PCM": 81.9}, "range_over_the_methods_kJ_per_mol": 21.7, "that_range_as_percent_of_ωB97M-V's_barrier": 31, "by_ωB97M-V_it_runs": "from the reactants' complex to saddle 1", "its_parts_by_ωB97M-V_kJ_per_mol": {"energy_in_a_vacuum": 56.2, "the_continuum": 4.9, "zero_point_energy": 1.9, "thermal_enthalpy": -5.7, "minus_T_times_entropy": 12.2}, "the_same_rise_by_the_structures'_B3LYP-D4_kJ_per_mol": 55.7}, "rates": [{"celsius": 25, "barrier_by_ωB97M-V_kJ_per_mol": 69.6, "log10_of_the_rate_per_second_with_1_mol_per_L_of_etchant": {"ωB97M-V": 0.6, "PBE0-D3(BJ)": 2.3, "r²SCAN-D4": 2.1, "LC-ωPBE-D3(BJ)": 0.9, "ωB97M-V in C-PCM": -1.5}}, {"celsius": 80, "barrier_by_ωB97M-V_kJ_per_mol": 71.6, "log10_of_the_rate_per_second_with_1_mol_per_L_of_etchant": {"ωB97M-V": 2.3, "PBE0-D3(BJ)": 3.7, "r²SCAN-D4": 3.5, "LC-ωPBE-D3(BJ)": 2.6, "ωB97M-V in C-PCM": 0.5}}, {"celsius": 160, "barrier_by_ωB97M-V_kJ_per_mol": 74.6, "log10_of_the_rate_per_second_with_1_mol_per_L_of_etchant": {"ωB97M-V": 4.0, "PBE0-D3(BJ)": 5.1, "r²SCAN-D4": 5.0, "LC-ωPBE-D3(BJ)": 4.2, "ωB97M-V in C-PCM": 2.5}}], "net_reaction": {"about": "That bond's reaction with the neutral reagent, between separate molecules in the continuum with no explicit water, each at 1 mol/L but for water, which is pure. Against eight measured equilibria, ωB97M-V's net reactions are 28 kJ/mol (109%) too favourable for the four in which HF replaces a borate's OH, and 6 (47%) off on average for the rest.", "smiles": "O + [OH][Hf]([OH])([OH])[O][Hf]([OH])([OH])[OH] >> [OH][Hf]([OH])([OH])[OH] + [OH][Hf]([OH])([OH])[OH]", "free_energy_at_25_C_kJ_per_mol": {"ωB97M-V": 4.7, "PBE0-D3(BJ)": 6.4, "r²SCAN-D4": 6.4, "LC-ωPBE-D3(BJ)": 4.1, "CCSD(T)": 12.6, "ωB97M-V in C-PCM": 1.8}, "energy_without_thermal_terms_by_ωB97M-V_kJ_per_mol": 36.6}, "starts_in_the_search": 12668, "series": ["M(OH)₃–OM(OH)₃, in which what changes is the element M", "Hf(OH)₃ bound to a metal through O, in which what changes is the group that leaves", "Hf(OH)₃–OHf(OH)₃ with each etchant"], "structures_ang": {"the separate cluster": ["O -1.800 1.002 2.934", "Hf -0.548 -0.175 1.911", "O -1.511 -1.560 0.855", "O 0.728 -0.978 3.224", "O 0.408 0.819 0.498", "Hf 0.603 0.547 -1.441", "O 2.437 0.015 -1.981", "O -0.698 -0.933 -1.832", "O 0.066 2.229 -2.377", "H -2.575 1.449 2.565", "H -1.360 -1.530 -0.115", "H 1.362 -1.684 3.034", "H 3.184 -0.222 -1.414", "H -0.691 -1.492 -2.621", "H 0.396 2.512 -3.241"], "the reactants' complex": ["O 1.860 -3.239 0.916", "Hf 0.906 -1.518 0.984", "O 1.100 -1.071 2.934", "O -1.034 -2.611 1.646", "O -0.435 0.169 0.672", "Hf -0.980 1.540 -0.929", "O -0.534 3.181 0.652", "O 1.266 1.667 -1.004", "O -1.183 -0.113 -2.112", "O -0.005 -2.111 -1.000", "O -2.877 1.783 -0.349", "O 2.362 -0.332 0.170", "O -0.909 2.908 -2.393", "H 2.117 -4.123 0.639", "H 1.185 -1.707 3.657", "H -1.657 -2.868 0.947", "H 0.545 -2.618 -1.616", "H 1.788 0.896 -0.587", "H -1.181 -0.057 -3.078", "H -0.468 -1.372 -1.526", "H -1.085 3.191 1.452", "H 1.692 1.907 -1.840", "H -3.312 2.506 0.120", "H -0.973 0.339 1.461", "H 0.384 3.272 0.956", "H 3.174 -0.700 -0.206", "H -1.567 -2.187 2.340", "H -0.177 3.270 -2.908"], "saddle 1": ["O 1.188 1.535 -0.014", "Hf 1.281 -0.252 -1.349", "O 3.181 -0.542 -0.791", "O 1.838 1.462 -2.793", "O 0.402 -1.429 0.076", "Hf -1.576 -0.051 2.048", "O -2.074 -1.755 0.639", "O -0.033 1.279 2.240", "O -3.038 0.530 3.257", "O -0.819 0.474 -1.763", "O -0.731 -1.527 3.097", "O 1.189 -1.394 -2.936", "O -2.196 0.955 0.324", "H 1.946 2.135 0.066", "H 3.853 -1.078 -1.233", "H 2.103 2.326 -2.437", "H -1.412 0.681 -0.946", "H 0.740 1.463 0.903", "H -3.126 0.220 4.170", "H -1.353 -0.039 -2.389", "H -2.670 -1.520 -0.090", "H 0.595 1.144 2.965", "H -0.371 -2.412 2.967", "H 0.949 -1.904 0.719", "H -1.150 -1.843 0.236", "H 1.135 -1.628 -3.868", "H 2.463 1.258 -3.508", "H -2.314 1.913 0.412"], "the products' complex": ["O -1.641 0.355 -1.745", "Hf -0.234 1.839 -1.937", "O -1.434 3.371 -1.783", "O 0.610 2.293 -3.712", "O 1.087 0.017 -2.129", "Hf 0.289 -1.842 1.321", "O 0.678 -2.070 -0.666", "O -1.435 -0.568 0.670", "O -0.842 -3.436 1.661", "O -0.432 -1.018 3.350", "O 1.311 0.155 1.302", "O 0.856 2.168 -0.236", "O 1.968 -2.547 2.133", "H -2.567 0.567 -1.935", "H -2.037 4.117 -1.724", "H 0.414 3.135 -4.147", "H 0.277 -2.774 -1.195", "H -1.794 0.110 1.262", "H -1.786 -3.631 1.609", "H -1.323 -1.255 3.658", "H -0.323 -0.070 3.529", "H -1.541 -0.228 -0.283", "H 2.242 0.203 1.566", "H 0.938 -0.810 -1.554", "H 1.118 0.959 0.704", "H 0.705 2.982 0.266", "H 2.853 -2.171 2.220", "H 2.045 0.147 -2.203"]}, "run_times": ["search by a learned potential (OrbMol-v2) plus a model of solvation (28 atoms): 520 s on 32 vCPUs (AMD EPYC).", "convergence of saddles, with the descents to their ends, by B3LYP-D4 in C-PCM water, in PySCF (28 atoms): 1,034 s on 16 vCPUs (AMD EPYC).", "relaxation of the lowest candidates by B3LYP-D4 in C-PCM water, in PySCF, 2 runs (28 atoms): 703 to 785 s each on 16 vCPUs (Intel Xeon).", "search by a learned potential (OrbMol-v2) plus a model of solvation, 5 runs (13 to 28 atoms): 116 to 828 s each on 16 vCPUs (AMD EPYC, Intel Xeon).", "vibrations by B3LYP-D4 in C-PCM water, in PySCF, 3 runs (28 atoms): 790 to 959 s each on 32 vCPUs (AMD EPYC).", "def2-TZVPD single points in PySCF, in four functionals in SMD water, and in ωB97M-V also in C-PCM and a vacuum, 3 runs (28 atoms): 817 to 1,161 s each on 8 vCPUs (AMD EPYC).", "relaxation of the lowest candidates by B3LYP-D4 in C-PCM water, in PySCF (15 atoms): 427 s on 8 vCPUs (AMD EPYC).", "vibrations by B3LYP-D4 in C-PCM water, in PySCF (15 atoms): 311 s on 16 vCPUs (AMD EPYC).", "relaxation of the lowest candidates by B3LYP-D4 in C-PCM water, in PySCF, 3 runs (3 to 13 atoms): 17 to 189 s each on 4 vCPUs (AMD EPYC).", "vibrations by B3LYP-D4 in C-PCM water, in PySCF, 3 runs (3 to 13 atoms): 7 to 174 s each on 4 vCPUs (AMD EPYC, Intel Xeon).", "search by a learned potential (OrbMol-v2) plus a model of solvation, 2 runs (3 to 9 atoms): 10 to 290 s each on 4 vCPUs (AMD EPYC).", "def2-TZVPD single points in PySCF, in four functionals in SMD water, and in ωB97M-V also in C-PCM and a vacuum, 4 runs (3 to 15 atoms): 18 to 422 s each on 4 vCPUs (AMD EPYC)."]}